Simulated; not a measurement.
{"formula": "Na5Sn2", "space_group": "R-3m", "property": "orbital make-up of the electronic states", "method": {"name": "r²SCAN, with Löwdin's projections of the states", "program": "our DFT code", "known_error": "In our tests on 61 crystals, our DFT code and VASP agreed within 0.05 eV on a centre and 1 point on a share nine times in ten, but another choice of orbitals often changes a share by 10 to 60% of itself, and typically moves a centre by 0.1 eV, or by 0.3 for an early metal's d and 0.7 for a metal's p."}, "notes": ["Our DFT code projects the states on free atoms' orbitals, made orthogonal by Löwdin's method, and our own script averages over energy, so counts and shares are approximate.", "A shell's centre is the mean energy of the middle 80% of its filled states, over all its element's atoms, and its marks are the means around their 10% and 90% points. Its count includes its share of the bonds, so a formally empty shell has one too.", "Energies are from the Fermi level, and states are counted down to −17 eV. A shell may have gaps between its marks, so its centre is a mean and needn't be a level. Weight in a distant band can pull a mark far out, and the centre too.", "Densities of states are of both spins, and are converged to about 5%, except beside narrow peaks and in dips. Those at the Fermi level are averaged over about 0.1 eV, so beside a steep edge they take in its tail.", "The rest of the states lies in shells that aren't named, such as most elements' outer s, or in no orbital, as between the atoms. Most metals' empty p shells aren't projected on, so their neighbours' counts and shares take in part of that weight.", "These states are calculated without spin–orbit coupling, which would split Sn 5p."], "values": {"filled_shells": {"Sn 5s": {"electrons_per_atom": 1.6, "centre_eV": -7.03, "lower_mark_eV": -8.2, "upper_mark_eV": -4.6}, "Sn 5p": {"electrons_per_atom": 3.6, "centre_eV": -1.69, "lower_mark_eV": -3.4, "upper_mark_eV": -0.5}}, "states_at_the_fermi_level_per_eV_per_atom": 0.25, "mean_states_per_eV_per_atom_in_ranges_from_the_fermi_level": {"−1.5 to 0 eV": 0.38, "−0.3 to 0 eV": 0.27, "0 to 0.3 eV": 0.25, "0 to 1.5 eV": 0.28}, "shares_at_the_fermi_level_percent": {"Sn 5p": 84, "Sn 5s": 2, "the rest": 14}, "states_at_the_fermi_level_per_eV_per_atom_of_its_element": {"Sn 5s": 0.017, "Sn 5p": 0.75}}, "structure": {"cell": {"a": 5.412, "c": 22.233}, "sites": [["Na", "3a", 0, 0, 0], ["Na", "6c", 0, 0, 0.1452], ["Na", "6c", 0, 0, 0.2874], ["Sn", "6c", 0, 0, 0.433]], "relaxed_in": "r²SCAN", "starting_structure": "a calculated one from the Materials Project"}, "ground_state": {"method": "r²SCAN", "program": "our DFT code", "energy_above_hull_meV_per_atom": 0, "magnetic_order": "none"}, "notes_on_the_results": {"notes": ["Within 1.5 eV of the Fermi level the density of states, per eV and atom and averaged over about 0.1 eV, is highest (0.69) at −1.25 eV. It stays above half of that from −2.38 to −0.88 eV, which reaches beyond those 1.5 eV. Within 1.5 eV of the Fermi level it is lowest (0.17) at +0.60 eV."]}, "run_times": {"this_property": ["Our DFT code, r²SCAN single point with density of states (7 atoms, 8×8×8 k-mesh, 14×14×14 k-mesh for the density of states): 13 s on 16 vCPUs (AMD EPYC)."]}}